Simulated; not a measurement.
{"formula": "LiInRh4O8", "space_group": "F-43m", "property": "quasiparticle band gap", "method": {"name": "G₀W₀ from r²SCAN with the DFT code's correction for the incomplete basis, without phonons or spin–orbit coupling, but for the values that name the coupling", "program": "The DFT code, with the basis correction from", "known_error": "In our tests on 13 compounds of Ru, Pd, Os, Ir or Pt, G₀W₀ from r²SCAN with the basis correction and the self-energy's diagonal alone missed 8 measured band gaps by 0.1 eV on average (by 13% in the median) and by 0.3 at worst, and was too wide in 5 and too narrow in 3. It lay from 0.12 eV below to 0.54 eV above the 5 measured optical gaps, which excitons can lower, and differed from them by 10% in the median. Spin–orbit coupling was included in those tests. No compound of Rh was in those tests. No compound in those tests contains O, or has a measured gap over 2 eV, so the error may be larger here."}, "notes": ["For the gap with spin–orbit coupling, each band edge is moved as the coupling moves it in r²SCAN.", "Excitons absorb light below this gap: by some tens of meV in a covalent semiconductor, by up to several tenths of an eV in an oxide, and by 1 to 4 eV where molecular ions or separate groups, such as NO₂⁻ or VO₄³⁻, hold them."], "values": {"band_gap_eV": 1.94, "gap_type": "direct", "valence_top_at": "X", "conduction_bottom_at": "X", "least_direct_gap_eV": 1.94, "numerical_error_eV": 0.25, "quasiparticle_weight_at_valence_top": 0.71, "quasiparticle_weight_at_conduction_bottom": 0.76, "gap_between_the_same_states_in_r²SCAN_eV": 0.94, "gap_between_the_same_states_with_bare_exchange_eV": null, "band_gap_with_spin_orbit_eV": 1.95, "least_direct_gap_with_spin_orbit_eV": 1.95}, "structure": {"cell": {"a": 8.648}, "sites": [["Li", "4a", 0, 0, 0], ["In", "4c", 0.25, 0.25, 0.25], ["Rh", "16e", 0.6272, 0.6272, 0.6272], ["O", "16e", 0.3885, 0.3885, 0.3885], ["O", "16e", 0.8615, 0.8615, 0.8615]], "relaxed_in": "r²SCAN", "starting_structure": "a calculated one from the Materials Cloud three-dimensional crystals database, as copied in the data set Massive Atomic Diversity"}, "ground_state": {"method": "r²SCAN", "program": "dft", "energy_above_hull_meV_per_atom": 5, "band_gap_eV": 0.94, "magnetic_order": "none"}, "notes_on_the_results": {"notes": ["On 125 k-points, with the screening and the empty bands cut off at 100 eV, G₀W₀'s gap is an unconverged 1.61 eV between the final edge states. Extrapolating the mesh, from 64 and 125 points, changes that by 0.00 eV. The DFT code's own correction for the incomplete basis, taken from two further runs on that finer mesh, one without it and one with it and with the program's own choice of bands and screening cutoff, changes it by +0.33 eV. An edge lies between the mesh's points, where the correction is interpolated. The numerical error is about ±0.25 eV, mostly from the basis. The basis's share of that error isn't measured for this crystal, but is taken as 40% of the correction, and at least 0.25 eV.", "An edge lies at a k-point that only the coarser mesh has, so the gap with bare exchange isn't given.", "G₀W₀ more than doubles r²SCAN's gap, so it depends more than usual on that start. In our tests on 14 such crystals (with an extrapolated basis), a start from HSE06 gave 0.1 to 1.3 eV more, with a median of 0.45.", "The compact d levels of Rh converge very slowly with the basis in GW, so where they form a band edge, the gap rests on the DFT code's correction for that basis, and may be off by a few tenths of an eV. Its accuracy isn't established for Rh, where the error may be larger.", "Spin–orbit coupling changes r²SCAN's gap by under 0.02 eV.", "As is usual, this G₀W₀ takes only the self-energy's diagonal, and linearises the quasiparticle equation. The weights Z are from the runs without the basis correction.", "The DFT code gives the quasiparticle levels and their correction for the basis, and our own scripts extrapolate them in k-points and interpolate them onto a denser mesh of k-points."]}, "run_times": {"this_property": ["G₀W₀@r²SCAN quasiparticle energies with their ground state (14 atoms, 4×4×4 k-mesh, 433 bands, 100 eV screening cutoff): 86 s on 4 vCPUs (Intel Xeon).", "G₀W₀@r²SCAN quasiparticle energies with their ground state (14 atoms, 5×5×5 k-mesh, 433 bands, 100 eV screening cutoff): 58 s on 16 vCPUs (Intel Xeon).", "r²SCAN single point with band energies, 2 runs (14 atoms, 5×5×5 k-mesh): 16 s (bands at 13 k-points) and 17 s (bands at 1 k-point) on 4 vCPUs (Intel Xeon).", "G₀W₀@r²SCAN quasiparticle energies without the basis correction, with their ground state (14 atoms, 5×5×5 k-mesh, 433 bands, 100 eV screening cutoff): 1.7 min on 4 vCPUs (Intel Xeon).", "G₀W₀@r²SCAN quasiparticle energies with the basis correction, with their ground state (14 atoms, 5×5×5 k-mesh, 297 bands, 100 eV screening cutoff): 1.9 min on 4 vCPUs (Intel Xeon).", "r²SCAN+SOC single point with band energies (14 atoms, 5×5×5 k-mesh, with a search for the band edges over many further k-points): 15 s on 16 vCPUs (Intel Xeon).", "Together these used 42 vCPU-minutes."]}}